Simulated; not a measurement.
{"formula": "CuFeICl3", "space_group": "P1", "property": "relaxed structure and formation energy", "method": {"name": "r²SCAN+U+rVV10 (U = 2.5 eV on Fe)", "program": "dft", "known_error": "On oxides and halides with a U in our tests, it missed measured formation enthalpies by 0.03 eV per atom and volumes by 2% on average. Its competing phases and elements may have used any of our builds. Put on one zero, their energies agreed within 0.13 meV per atom in nine of ten, but about one magnetic run in fifty ended in another state."}, "notes": ["A learned potential took the relaxation's first steps, and DFT finished it. No distortion of lower symmetry was looked for, except any that an order of spins or orbitals brings, so the crystal may be unstable against one.", "The values with spin–orbit coupling rest on a further run, with no atom moved and the spins started along c. All the others leave it out.", "The hull is built from a list of measured and predicted phases of these elements, in the same method. Most of those were relaxed by a learned potential and then loosely by DFT, which in a few left the potential's cell as it was.", "The energies of the metals with a U, and of O₂, F₂ and Cl₂, each have a shift that is fitted to measured formation enthalpies.", "A label such as Cl1 counts that element's sites, in the structure's order.", "The formation energy is relative to fcc Cu, Fe's fitted energy, solid I₂ and Cl₂'s fitted energy.", "Our list of phases has no other structure of this formula, so none was compared.", "r²SCAN binds monovalent Cu in halides too weakly against divalent Cu and the metal, by 0.3 to 0.5 eV for each Cu atom in our tests against measurement. So it makes the real CuCl, CuBr and CuI unstable, and halides with less Cu too stable.", "Its gap is called direct or indirect in the zone of the magnetic cell, which is twice as large as the crystal's primitive cell and folds its bands.", "In our tests on five chlorides and bromides, the gap in r²SCAN with a U was up to 1.5 eV too narrow.", "r²SCAN+U+rVV10 can choose the wrong magnetic order, or give one to a crystal that really has none."], "structure": {"cell": {"a": 5.465, "b": 5.641, "c": 6.42, "alpha": 67.21, "beta": 65.33, "gamma": 90.81}, "sites": [["Cu", "1a", 0, 0, 0], ["Fe", "1a", 0.2652, 0.7787, 0.4825], ["I", "1a", 0.8539, 0.3895, 0.744], ["Cl", "1a", 0.1316, 0.1093, 0.2524], ["Cl", "1a", 0.3662, 0.8846, 0.7429], ["Cl", "1a", 0.6203, 0.661, 0.2371]], "relaxed_in": "r²SCAN+U+rVV10 (U = 2.5 eV on Fe)", "before_relaxation": {"source": "a calculated one from the Open Quantum Materials Database", "space_group": "P1", "cell": {"a": 5.793, "b": 5.934, "c": 6.525, "alpha": 66.03, "beta": 63.86, "gamma": 89.78}, "sites": [["Cu", "1a", 0, 0, 0], ["Fe", "1a", 0.2645, 0.7798, 0.4772], ["I", "1a", 0.883, 0.3972, 0.7366], ["Cl", "1a", 0.1374, 0.0937, 0.2443], ["Cl", "1a", 0.3442, 0.8839, 0.7358], ["Cl", "1a", 0.6256, 0.6851, 0.235]]}}, "values": {"formation_energy_eV_per_atom": -0.725, "energy_above_hull_meV_per_atom": 109, "band_gap_eV": 1.05, "gap_is_direct": false, "least_direct_gap_eV": 1.11, "density_g_per_cm3": 3.61, "volume_Å3_per_atom": 27.02, "magnetic_order": "antiferromagnetic", "kind_of_order_is_decided_in_this_method": true, "net_moment_μB_per_formula_unit": 0.0, "formation_energy_with_spin_orbit_eV_per_atom": -0.721, "band_gap_with_spin_orbit_eV": 1.02, "dimensions_of_bonding": 3, "is_polar": true, "nearest_neighbours_Å": {"Fe–Cl": 2.23, "Cu–Cl": 2.29, "Cu–I": 2.55}, "neighbours": {"Cu": "3 Cl (2 at 2.29 and 1 at 2.30 Å) and 1 I at 2.55 Å [CuCl₃I tetrahedron, angles 106 to 112°]", "Fe": "3 Cl (2 at 2.23 and 1 at 2.24 Å) and 1 I at 2.56 Å [FeCl₃I tetrahedron, angles 106 to 112°]", "I": "1 Cu at 2.55 Å and 1 Fe at 2.56 Å (Cu–I–Fe 107°)", "Cl1": "1 Fe at 2.24 Å and 1 Cu at 2.29 Å (Fe–Cl–Cu 112°)", "Cl2": "1 Fe at 2.23 Å and 1 Cu at 2.29 Å (Fe–Cl–Cu 111°)", "Cl3": "1 Fe at 2.23 Å and 1 Cu at 2.30 Å (Fe–Cl–Cu 110°)"}, "shortest_distances_of_other_pairs_Å": {"Cu–Fe": 3.71}, "lowest_mixture_of_other_formulas": [{"formula": "FeCl2", "space_group": "C2/m", "share_of_atoms": 0.5, "formation_energy_eV_per_atom": -1.217, "structure_is_from": "the Materials Project"}, {"formula": "CuCl2", "space_group": "C2/m", "share_of_atoms": 0.25, "formation_energy_eV_per_atom": -0.73, "structure_is_from": "the Materials Project"}, {"formula": "Cu3I4", "space_group": "P-43m", "share_of_atoms": 0.194, "formation_energy_eV_per_atom": -0.217, "structure_is_from": "OQMD"}, {"formula": "I2", "share_of_atoms": 0.056}], "energy_above_that_mixture_meV_per_atom": 109}, "notes_on_the_results": {"notes": ["Through its 1 I and 3 Cl, Cu shares corners with 4 Fe. Through its 1 I and 3 Cl, Fe shares corners with 4 Cu.", "Occupations of the d shells' natural orbitals, out of 1 for each spin, with U = 2.5 eV on Fe: Fe, majority 1.00 × 5 and minority 0.33, 0.26, 0.23, 0.14, 0.12."]}, "run_times": {"relaxation_and_ground_state": ["The learned potential PET-OMat, first guess at the structure, which DFT may not use (6 atoms): 8 s on 4 vCPUs (AMD EPYC).", "r²SCAN+U+rVV10 single point, 9 runs (6 atoms): from 27 s (96 k-points, spin-polarised, light settings) to 44 s (4×4×4 k-mesh, spin-polarised) on 4 vCPUs (Intel Xeon), summing to 5.4 min.", "r²SCAN+U+rVV10 single point, 11 runs (spin-polarised): from 6 s (12 atoms, 48 k-points, light settings) to 70 s (6 atoms, 288 k-points) on 16 vCPUs, summing to 4.5 min.", "r²SCAN+U+rVV10 relaxation, 2 runs (6 atoms, spin-polarised): 30 s (150 k-points, 2 steps) and 44 s (120 k-points, 7 steps) on 16 vCPUs (Intel Xeon).", "r²SCAN+U+rVV10 single point with band energies, 3 runs (12 atoms, spin-polarised): from 23 s (24 k-points, bands at 13 k-points) to 2.2 min (144 k-points, bands at 134 k-points) on 16 vCPUs, summing to 3.2 min.", "r²SCAN+U+rVV10+SOC single point with band energies (12 atoms, 24 k-points, bands at 13 k-points): 28 s on 16 vCPUs (Intel Xeon).", "Together these used 2.9 vCPU-hours."]}}